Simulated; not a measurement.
{"formula": "Nb3Se4S2", "space_group": "P3m1", "property": "band gap", "method": {"name": "HSE06, without phonons or spin–orbit coupling", "program": "dft", "known_error": "In our tests HSE06 left no gap in two magnets that are measured to have one of about 1 eV or more."}, "notes": ["The calculation keeps the crystal's symmetry, so it could miss a gap that needs orbitals or charges to order, or atoms to pair.", "Spin–orbit coupling, which is left out, can open a gap in a partly filled 4d or 5d shell.", "An atomic sphere holds only a third to three quarters of a 4d or 5d ion's spin.", "The remaining notes are on the crystal's structure and ground state.", "r²SCAN+rVV10 can give a metal moments that are too large, or that the real one lacks, and can choose the wrong order."], "caution": "Some of these results are doubtful; see the notes after them.", "values": {"band_gap_eV": 0.0, "sizes_of_the_largest_moments_within_atomic_spheres_μB": {"Nb": 0.59}}, "structure": {"cell": {"a": 3.426, "c": 19.647}, "sites": [["Nb", "1a", 0, 0, 0], ["Nb", "1a", 0, 0, 0.3461], ["Nb", "1b", "1/3", "2/3", 0.6673], ["Se", "1a", 0, 0, 0.5817], ["Se", "1a", 0, 0, 0.753], ["Se", "1b", "1/3", "2/3", 0.0856], ["Se", "1b", "1/3", "2/3", 0.9142], ["S", "1b", "1/3", "2/3", 0.2682], ["S", "1b", "1/3", "2/3", 0.4241]], "relaxed_in": "r²SCAN+rVV10", "starting_structure": "a calculated one from the Alexandria database"}, "ground_state": {"method": "r²SCAN+rVV10", "program": "dft", "energy_above_hull_meV_per_atom": 26, "band_gap_eV": 0.0, "magnetic_order": "ferromagnetic", "kind_of_order_is_decided_in_this_method": false}, "notes_on_the_results": {"notes": ["It isn't counted as a half-metal in HSE06: the minority spin has a gap of 0.64 eV, but the Fermi level lies at or beyond its upper edge.", "HSE06's run for the gap ends with other moments than the ground state's: the net moment per formula unit goes from 2.52 to 2.82 μB.", "The remaining notes are on the crystal's structure and ground state.", "The magnetic order is undecided, since the lowest states are too close to rank with confidence."]}, "run_times": {"this_property": ["HSE06 single point with band energies (9 atoms, 144 k-points, bands at 5 k-points, spin-polarised): 6.2 min on 16 vCPUs (AMD EPYC).", "HSE06 single point with band energies (9 atoms, 144 k-points, bands at 5 k-points, spin-polarised): 4.4 min on 32 vCPUs (AMD EPYC).", "PBEsol+U single point, 4 runs (9 atoms, 25 k-points, spin-polarised): 9 to 19 s each on 4 vCPUs (AMD EPYC), summing to 56 s.", "PBEsol+U search for the lowest filling of the orbitals (9 atoms, 25 k-points, spin-polarised, light settings): 33 s on 4 vCPUs (AMD EPYC).", "Together these used 4.1 vCPU-hours."]}}